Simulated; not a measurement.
{"formula": "NdBi2O4I", "space_group": "P4/mmm", "property": "point defect", "of": {"defect": "Mg on Nd's site"}, "method": {"name": "HSE06 supercell at one k-point, with the atoms held where r²SCAN left them after a search in PBEsol, and corrected for its size", "program": "VASP 6.6.1, with our DFT code for the band gap and the permittivities, and pydefect 0.10.1 for the correction"}, "notes": ["Charges from +1 to −1 were calculated, in a supercell of 64 atoms whose images lie 11.3 Å apart. There, at one mean-value k-point, away from Γ, VASP relaxed ten defect structures with PBEsol, and then, with r²SCAN, the best at each charge that the defect held. A relaxation stops, often at its first step in the second functional, once it is predicted to gain under 4 meV more in the first or 8 meV in the second, and that gain is counted. One that runs out of steps may have up to 50 meV left. The size correction (after Kumagai and Oba) uses a static permittivity of 17 to 37 by axis.", "This Mg has no valence electron left to give once the defect's charge is −1, so at +1 the further holes are on the host's atoms. Only the nearest neighbours are listed, so longer bonds may be left out.", "The remaining notes are on the crystal's structure and ground state.", "Nd is calculated as trivalent, with its 4f electrons held in the core, so their moment and levels are left out. Its PAW file is pslibrary's, regenerated with an added f projector that was set by agreement with VASP.", "The gap in r²SCAN is typically 20 to 30% too narrow, by our tests.", "With spin–orbit coupling a gap in r²SCAN is usually too narrow, so it needn't be nearer the real one than the gap without.", "The ground state's values with spin–orbit coupling are our DFT code's without it, plus the changes that VASP finds in r²SCAN, since our DFT code can't add it with our PAW files that hold 4f electrons in the core."], "caution": "Some of these results are doubtful; see the notes after them.", "structure": {"cell": {"a": 3.978, "c": 9.744}, "sites": [["Nd", "1a", 0, 0, 0], ["Bi", "2h", 0.5, 0.5, 0.2587], ["O", "4i", 0, 0.5, 0.1499], ["I", "1b", 0, 0, 0.5]], "relaxed_in": "r²SCAN", "starting_structure": "a measured one from the Crystallography Open Database"}, "values": {"host_band_gap_eV": 2.04, "stable_charges": [1, -1], "transition_levels": [{"charges": "+1/-1", "above_valence_band_eV": 0.33, "below_conduction_band_eV": 1.72}]}, "ground_state": {"method": "r²SCAN", "program": "our DFT code", "energy_above_hull_meV_per_atom": 0, "magnetic_order_without_4f_moments": "none"}, "notes_on_the_results": {"notes": ["VASP then ran HSE06 on three of the defect's structures and on the perfect cell, with the atoms held. Those are the states that were stable in r²SCAN or might become so, and the hybrid hasn't tested any other charge. The valence-band top is the perfect cell's highest level, moved by r²SCAN's step from its k-point to the true top, and the gap of 2.0 eV is HSE06's by our DFT code. These values leave out spin–orbit coupling, which narrows the ground state's gap by 0.34 eV. The 4f electrons of Nd are held in the core, so any band edge, level or trapping that they would bring is left out.", "As the Fermi level rises through the gap, the defect's charge goes from +1 to −1. (+1/−1) lies 0.33 eV above the valence-band top and 1.72 eV below the conduction-band bottom. It takes more than one electron at once (negative U), and there the charge 0 lies 0.32 eV higher by a hydrogen-like estimate.", "Counting from the valence-band top, the study from r²SCAN's energies, in the same gap, has (+1/−1) at 0.24 eV.", "At a charge of −1, it has 8 O at 2.37 to 2.40 Å, where Nd had 8 O at 2.47 Å. At a charge of +1, it has 7 O at 2.16 to 2.56 Å, where Nd had 8 O at 2.47 Å (of which 1 O is now 2.94 Å away), and lies 0.3 Å off the site, and one O atom has moved 1.5 Å off its site, and two O have formed a bond of 1.51 Å.", "At a charge of +1, HSE06 leaves a force of 0.9 eV/Å, net of any in the perfect cell, on an atom, so that state might gain up to some tenths of an eV by relaxing.", "The remaining notes are on the crystal's structure and ground state.", "The ground state's band edges weren't searched for again with spin–orbit coupling, so its gap with that may be too wide."], "on_the_method": {"known_error": "Only two deep acceptors' levels were checked, which were 0.06 and 0.13 eV deeper than measured."}}, "run_times": {"this_property": ["Our DFT code, r²SCAN single point, 2 runs (8 atoms): 6 s (64 k-points) and 10 s (256 k-points) on 4 vCPUs (Intel Xeon).", "Our DFT code, HSE06 single point with band energies (8 atoms, 64 k-points, bands at 1 k-point): 30 s on 16 vCPUs (Intel Xeon).", "Our DFT code, r²SCAN single point with band energies (8 atoms, 150 k-points, bands at 4 k-points): 7 s on 4 vCPUs (Intel Xeon).", "Our DFT code, r²SCAN DFPT Γ-point phonons, permittivity and Born charges with their ground state (8 atoms, 100 k-points, 400-point k-mesh for the field's response in a reduced basis, 864-point k-mesh for the sum of the electric susceptibility): 2.0 min on 16 vCPUs (AMD EPYC).", "pydefect, finite-size charge corrections, 17 runs: 2 to 3 s each on 4 vCPUs, summing to 44 s.", "Its runs, timed or not, include those on the perfect crystal, and the semilocal search for the defect's structures."]}}